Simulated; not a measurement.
{"formula": "ZrCo5Ga7", "space_group": "Imm2", "property": "Bader charges", "method": {"name": "r²SCAN, with Bader's analysis of the density", "program": "our DFT code", "known_error": "In our tests on over 100 crystals, our DFT code's and VASP's mean charges of an element differed by 0.01 e in the median, and by about 0.3 e at most, in perchlorates, where our DFT code's match a calculation with all the electrons."}, "notes": ["Sites are numbered by element in the order of the structure's list, and are given only where an element's atoms differ by 0.05 e or more.", "A Bader charge is not an oxidation state: in a salt it's usually smaller, and in an alloy it also counts how the atoms share the space.", "Our own script averages the atoms' charges, and gives any maximum of the density on a bond between two like atoms of a non-metal or metalloid to those atoms.", "Electrons between the atoms, as in an electride, count as an atom's unless the density has a maximum there.", "The remaining notes are on the crystal's structure and ground state.", "r²SCAN puts the magnetic metals Cr, Fe and Co too low in energy beside many of their compounds, so one that has been made can seem unstable, most of all where that element is among its competing phases.", "r²SCAN can give a metal moments that are too large, or that the real one lacks, and can choose the wrong order."], "values": {"mean_charges_e": {"Zr": 1.56, "Co": -0.29, "Ga": -0.02}, "charges_of_unlike_sites_e": {"Co1": -0.24, "Co2": -0.3, "Ga1": -0.05, "Ga2": -0.02, "Ga3": -0.01, "Ga4": -0.06, "Ga5": 0.04}, "mean_basin_volumes_Å3": {"Zr": 14.5, "Co": 12.5, "Ga": 14.2}}, "structure": {"cell": {"a": 4.918, "b": 8.563, "c": 8.37}, "sites": [["Zr", "2a", 0, 0, 0], ["Co", "2b", 0, 0.5, 0.2728], ["Co", "8e", 0.2443, 0.2568, 0.7515], ["Ga", "2a", 0, 0, 0.3509], ["Ga", "2a", 0, 0, 0.6654], ["Ga", "2b", 0, 0.5, 0.7306], ["Ga", "4d", 0, 0.3062, 0.4917], ["Ga", "4d", 0, 0.3423, 0.0156]], "relaxed_in": "r²SCAN", "starting_structure": "a calculated one from the Alexandria database"}, "ground_state": {"method": "r²SCAN", "program": "our DFT code", "energy_above_hull_meV_per_atom": 45, "magnetic_order": "ferromagnetic"}, "run_times": {"this_property": ["Our DFT code, r²SCAN single point with Bader charges (13 atoms, 500 k-points, spin-polarised): 88 s on 16 vCPUs (AMD EPYC)."]}}